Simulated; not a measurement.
{"formula": "Ca3GaN3", "space_group": "P2_1/c", "property": "effective masses", "method": {"name": "r²SCAN without spin–orbit coupling or phonons, as the bare bands' conductivity masses, averaged over each edge's carriers at 300 K", "program": "The DFT code and BoltzTraP2 26.3.1", "known_error": "We have no test on bands as narrow as its holes', whose masses depend strongly on the functional, and whose real carriers often hop as small polarons, while in our tests the electrons' masses of 12 semiconductors were 8% off HSE06's."}, "notes": ["A carrier's mass is the harmonic mean over directions.", "The distance to the next band is the least at one k-point, among the states within 0.1 eV of the edge.", "Coordinates of k are in the reciprocal axes of the conventional cell.", "The remaining notes are on the crystal's structure and ground state.", "The gap in r²SCAN is typically 20 to 30% too narrow, by our tests."], "caution": "The crystal's structure or ground state is in some doubt; see the notes after the results.", "values": {"electron_mass_mₑ": 0.32, "electron_masses_by_direction_mₑ": {"at 26° from [101]": 0.34, "across that direction": 0.31}, "electron_density_of_states_mass_mₑ": 0.31, "effective_density_of_conduction_states_at_300_K_per_cm3": 4.4e+18, "conduction_bottom_at": "Γ", "distance_to_the_next_conduction_band_eV": 0.52, "hole_mass_mₑ": 4.8, "hole_masses_by_direction_mₑ": {"along b": 3.2, "at 17° from [10−1]": 4.2, "at 2° from [101]": 13}, "hole_density_of_states_mass_mₑ": 8.6, "effective_density_of_valence_states_at_300_K_per_cm3": 6.3e+20, "valence_top_at": "near k = (0.5, 0.27, −0.01)", "distance_to_the_next_valence_band_eV": 0.0}, "structure": {"cell": {"a": 6.94, "b": 6.09, "c": 9.843, "beta": 93.51}, "sites": [["Ca", "4e", 0.0846, 0.1511, 0.149], ["Ca", "4e", 0.3482, 0.7281, 0.8044], ["Ca", "4e", 0.3803, 0.2192, 0.9267], ["Ga", "4e", 0.1639, 0.5987, 0.0594], ["N", "4e", 0.1031, 0.0334, 0.3754], ["N", "4e", 0.2639, 0.6096, 0.5249], ["N", "4e", 0.3543, 0.0711, 0.6695]], "relaxed_in": "r²SCAN", "starting_structure": "a guess, made by putting other elements into another crystal's structure, and relaxing or resizing it with learned potentials"}, "ground_state": {"method": "r²SCAN", "program": "dft", "energy_above_hull_meV_per_atom": 16, "magnetic_order": "none"}, "notes_on_the_results": {"notes": ["The remaining notes are on the crystal's structure and ground state.", "The crystal lies 16 meV per atom above another structure of this formula, one from the Materials Project in space group P6_3/m."]}, "run_times": {"this_property": ["r²SCAN single point with band energies, 6 runs (28 atoms, 24 k-points): from 11 s (bands at 46 k-points) to 45 s (bands at 320 k-points) on 16 vCPUs (AMD EPYC), summing to 2.8 min.", "r²SCAN single point with band energies (28 atoms, 24 k-points, bands at 1 k-point): 13 s on 4 vCPUs (AMD EPYC).", "BoltzTraP2, band interpolation and Boltzmann transport (28 atoms, 11 bands, 608 irreducible k-points): 29 s on 4 vCPUs (Intel Xeon).", "Together these used 48 vCPU-minutes."]}}